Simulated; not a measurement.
{"formula": "Mg2P2O7", "space_group": "P2_1/c", "property": "band gap", "method": {"name": "HSE06, without phonons or spin–orbit coupling, but for the values that name the coupling", "program": "dft"}, "notes": ["Coordinates of k are in the reciprocal axes of the conventional cell."], "structure": {"cell": {"a": 6.954, "b": 8.29, "c": 9.07, "beta": 113.76}, "sites": [["Mg", "4e", 0.1967, 0.06, 0.3235], ["Mg", "4e", 0.2677, 0.0703, 0.8904], ["P", "4e", 0.0304, 0.7258, 0.9665], ["P", "4e", 0.4422, 0.732, 0.2589], ["O", "4e", 0.019, 0.0902, 0.6563], ["O", "4e", 0.0526, 0.6114, 0.3959], ["O", "4e", 0.124, 0.236, 0.4529], ["O", "4e", 0.2501, 0.6702, 0.0992], ["O", "4e", 0.3782, 0.2412, 0.2965], ["O", "4e", 0.3848, 0.6103, 0.811], ["O", "4e", 0.4774, 0.5974, 0.3816]], "relaxed_in": "r²SCAN", "starting_structure": "a calculated one from the Materials Project"}, "values": {"band_gap_eV": 7.28, "gap_type": "indirect", "valence_top_at": "zone-boundary point k = (0.5, 0, 0)", "conduction_bottom_at": "Γ", "least_direct_gap_eV": 7.33, "least_direct_gap_at": "Γ", "band_gap_with_spin_orbit_eV": 7.28}, "ground_state": {"method": "r²SCAN", "program": "dft", "energy_above_hull_meV_per_atom": 0, "band_gap_eV": 6.12, "magnetic_order": "none"}, "notes_on_the_results": {"notes": ["Spin–orbit coupling doesn't change the gap in r²SCAN on this structure, and so is taken not to change HSE06's."], "on_the_method": {"known_error": "In our tests on 19 crystals other than halides to which it gave over 6 eV, HSE06 missed the measured gap, mostly an edge of absorption, by 0.65 eV on average, and was usually too narrow."}}, "run_times": {"this_property": ["HSE06 single point with band energies (44 atoms, 12 k-points, bands at 6 k-points): 40 s on 16 vCPUs (AMD EPYC).", "r²SCAN+SOC single point with band energies (44 atoms, 24 k-points, with a search for the band edges over many further k-points): 48 s on 16 vCPUs (AMD EPYC).", "Together these used 23 vCPU-minutes.", "Of these, the runs added for a study of the band edges with spin–orbit coupling (methods run: r²SCAN+SOC) used 13 vCPU-minutes.", "A calculation may also rest on runs that weren't added for it."]}}